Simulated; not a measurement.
{"formula": "ZnWO4", "space_group": "P2/c", "property": "the elastic constants, and the bulk, shear and Young's moduli", "method": {"name": "small strains, starting from the crystal as relaxed in r²SCAN+rVV10", "program": "our DFT code", "run_in": "r²SCAN+rVV10", "as_run": ["Our DFT code strained the relaxed crystal, in r²SCAN+rVV10."], "in_general": "The cell is strained slightly along each independent direction, its atoms are relaxed, and the elastic constants are read from the stresses, in the ground state's own method and magnetic order. The moduli are Hill's means for a dense polycrystal at 0 K. They say how a perfect crystal gives at first, and nothing of when it yields or breaks. Our DFT code, VASP or ABINIT gives the forces and stresses, and our own scripts fit the constants to them. Outside our DFT code they also relax the atoms, and they correct VASP's stress for its cutoff."}, "notes": ["Our DFT code strained the relaxed crystal, in r²SCAN+rVV10."], "values": {"bulk_modulus_in_GPa": 169, "shear_modulus_in_GPa": 60, "Young's_modulus_in_GPa": 161}, "structure": {"cell": {"a": 4.656, "b": 5.697, "c": 4.902, "beta": 90.47}, "sites": [["Zn", "2e", 0, 0.1787, 0.25], ["W", "2f", 0.5, 0.6834, 0.25], ["O", "4g", 0.2435, 0.1224, 0.5967], ["O", "4g", 0.2821, 0.3944, 0.064]], "relaxed_in": "r²SCAN+rVV10", "starting_structure": "a measured one from the Crystallography Open Database"}, "notes_on_the_results": {"notes": ["Elastic constants in GPa (atoms relaxed under strains of about 1%, x along a and y in the plane of a and b): C₁₁ = 250, C₁₂ = 121, C₁₃ = 130, C₂₂ = 230, C₂₃ = 124, C₃₃ = 308, C₄₄ = 71.3, C₅₅ = 76.9, C₆₆ = 32.4, C₁₅ = 11.9, C₂₅ = 8.1, C₃₅ = 10.4, C₄₆ = −7.2.", "A polycrystal, by Hill's mean: bulk modulus 169 GPa, shear modulus 59.9 GPa, Young's modulus 161 GPa, Poisson's ratio 0.34."]}, "run_times": {"this_calculation": ["Our DFT code, r²SCAN+rVV10 relaxation in a fixed cell for the elastic constants, 9 runs (12 atoms, 144 k-points): from 14 s (3 steps) to 72 s (7 steps) on 16 vCPUs, summing to 6.3 min."]}}